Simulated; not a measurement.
{"formula": "Ni3Bi2Se2", "space_group": "R-3m", "property": "orbital make-up of the electronic states", "method": {"name": "r²SCAN, with Löwdin's projections of the states", "program": "our DFT code", "known_error": "In our tests on 61 crystals, our DFT code and VASP agreed within 0.05 eV on a centre and 1 point on a share nine times in ten, but another choice of orbitals often changes a share by 10 to 60% of itself, and typically moves a centre by 0.1 eV, or by 0.3 for an early metal's d and 0.7 for a metal's p."}, "notes": ["Our DFT code projects the states on free atoms' orbitals, made orthogonal by Löwdin's method, and our own script averages over energy, so counts and shares are approximate.", "A shell's centre is the mean energy of the middle 80% of its filled states, over all its element's atoms, and its marks are the means around their 10% and 90% points. Its count includes its share of the bonds, so a formally empty shell has one too.", "Energies are from the Fermi level, and states are counted down to −12 eV, or −17 for Bi 6s, Bi 6p and Se 4p. A shell may have gaps between its marks, so its centre is a mean and needn't be a level. Weight in a distant band can pull a mark far out, and the centre too.", "Densities of states are of both spins, and are converged to about 5%, except beside narrow peaks and in dips. Those at the Fermi level are averaged over about 0.1 eV, so beside a steep edge they take in its tail.", "The rest of the states lies in shells that aren't named, such as most elements' outer s, or in no orbital, as between the atoms. Most metals' empty p shells aren't projected on, so their neighbours' counts and shares take in part of that weight.", "These states are calculated without spin–orbit coupling, which would split Bi 6p and Se 4p."], "caution": "The crystal's structure or ground state is in some doubt; see the notes after the results.", "values": {"filled_shells": {"Ni 3d": {"electrons_per_atom": 8.9, "centre_eV": -2.06, "lower_mark_eV": -3.9, "upper_mark_eV": -1.0}, "Bi 6s": {"electrons_per_atom": 1.9, "centre_eV": -11.49, "lower_mark_eV": -12.3, "upper_mark_eV": -6.2}, "Bi 6p": {"electrons_per_atom": 3.1, "centre_eV": -3.86, "lower_mark_eV": -7.0, "upper_mark_eV": -1.1}, "Se 4p": {"electrons_per_atom": 4.5, "centre_eV": -4.7, "lower_mark_eV": -6.6, "upper_mark_eV": -1.8}}, "states_at_the_fermi_level_per_eV_per_atom": 0.44, "mean_states_per_eV_per_atom_in_ranges_from_the_fermi_level": {"−1.5 to 0 eV": 0.78, "−0.3 to 0 eV": 0.39, "0 to 0.3 eV": 0.49, "0 to 1.5 eV": 0.54}, "shares_at_the_fermi_level_percent": {"Ni 3d": 43, "Bi 6p": 36, "Se 4p": 12, "Bi 6s": 1, "the rest": 9}, "states_at_the_fermi_level_per_eV_per_atom_of_its_element": {"Ni 3d": 0.43, "Bi 6s": 0.016, "Bi 6p": 0.55, "Se 4p": 0.18}}, "structure": {"cell": {"a": 5.815, "c": 13.631}, "sites": [["Ni", "9d", 0.5, 0, 0.5], ["Bi", "3a", 0, 0, 0], ["Bi", "3b", 0, 0, 0.5], ["Se", "6c", 0, 0, 0.2794]], "relaxed_in": "r²SCAN", "starting_structure": "a calculated one from the Alexandria database"}, "ground_state": {"method": "r²SCAN", "program": "our DFT code", "energy_above_hull_meV_per_atom": 80, "magnetic_order": "none"}, "notes_on_the_results": {"notes": ["Within 1.5 eV of the Fermi level the density of states, per eV and atom and averaged over about 0.1 eV, is highest (3.01) at the lower end of that range. Within 1.5 eV of the Fermi level it is lowest (0.32) at −0.35 eV.", "The remaining notes are on the crystal's structure and ground state.", "The crystal lies 80 meV per atom above another structure of this formula, a measured one (COD 1524228) in space group C2/m.", "Spin–orbit coupling takes the ground state's density of states at the Fermi level from 0.44 to 0.54 per eV per atom."]}, "run_times": {"this_property": ["Our DFT code, r²SCAN single point with density of states (7 atoms, 8×8×8 k-mesh, 14×14×14 k-mesh for the density of states): 9 s on 16 vCPUs (AMD EPYC)."]}}